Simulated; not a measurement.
{"formula": "Cs2TlAsBr6", "space_group": "Fm-3m", "property": "relaxed structure and formation energy", "method": {"name": "r²SCAN+rVV10", "program": "our DFT code"}, "notes": ["A learned potential took the relaxation's first steps, and DFT finished it. No distortion of lower symmetry was looked for, except any that an order of spins or orbitals brings, so the crystal may be unstable against one.", "The values with spin–orbit coupling rest on a further run, with no atom moved. All the others leave it out. In our tests on six compounds, our DFT code and VASP differed by 0.01 eV per atom on average in the coupling's effect on the formation energy.", "The hull is built from a list of measured and predicted phases of these elements, in the same method. Most of those were relaxed by a learned potential and then loosely by DFT, which in a few left the potential's cell as it was.", "Without spin–orbit coupling, which lowers free atoms of Tl, Pb, Bi and Po, the cohesive energy is too high.", "The formation energy is relative to bcc Cs, hcp Tl, grey As and solid Br₂.", "Our list of phases has no other structure of this formula, so none was compared.", "The relaxed crystal is itself among the listed phases, one from the Materials Project.", "Without spin–orbit coupling, the gap in r²SCAN+rVV10 of a halide of Tl or Pb is typically about 10% too narrow.", "With spin–orbit coupling a gap in r²SCAN+rVV10 is usually too narrow, so it needn't be nearer the real one than the gap without."], "values": {"formation_energy_eV_per_atom": -1.232, "energy_above_hull_meV_per_atom": 34, "cohesive_energy_eV_per_atom": 2.82, "band_gap_eV": 1.02, "gap_is_direct": true, "least_direct_gap_eV": 1.02, "density_g_per_cm3": 4.64, "volume_Å3_per_atom": 36.64, "magnetic_order": "none", "formation_energy_with_spin_orbit_eV_per_atom": -1.215, "band_gap_with_spin_orbit_eV": 0.54, "least_direct_gap_with_spin_orbit_eV": 0.54, "dimensions_of_bonding": 3, "is_polar": false, "nearest_neighbours_Å": {"As–Br": 2.64, "Tl–Br": 3.04, "Cs–Br": 4.02}, "neighbours": {"Cs": "12 Br at 4.02 Å [CsBr₁₂ cuboctahedron]", "Tl": "6 Br at 3.04 Å [TlBr₆ octahedron]", "As": "6 Br at 2.64 Å [AsBr₆ octahedron]", "Br": "1 As at 2.64 Å, 1 Tl at 3.04 Å (As–Br–Tl 180°) and 4 Cs at 4.02 Å"}, "lowest_mixture_of_other_formulas": [{"formula": "Cs3As2Br9", "space_group": "P-3m1", "share_of_atoms": 0.7, "formation_energy_eV_per_atom": -1.241, "structure_is_by_analogy": true}, {"formula": "TlBr", "space_group": "Pm-3m", "share_of_atoms": 0.2, "formation_energy_eV_per_atom": -0.954, "structure_is_from": "the Materials Project"}, {"formula": "CsBr", "space_group": "Pm-3m", "share_of_atoms": 0.1, "formation_energy_eV_per_atom": -2.06, "structure_is_from": "the Materials Project"}], "energy_above_that_mixture_meV_per_atom": 34}, "structure": {"cell": {"a": 11.359}, "sites": [["Cs", "8c", 0.25, 0.25, 0.25], ["Tl", "4a", 0, 0, 0], ["As", "4b", 0.5, 0.5, 0.5], ["Br", "24e", 0.2676, 0, 0]], "relaxed_in": "r²SCAN+rVV10", "before_relaxation": {"source": "a calculated one from the Materials Project", "space_group": "Fm-3m", "cell": {"a": 11.656}, "sites": [["Cs", "8c", 0.25, 0.25, 0.25], ["Tl", "4a", 0, 0, 0], ["As", "4b", 0.5, 0.5, 0.5], ["Br", "24e", 0.2702, 0, 0]]}}, "notes_on_the_results": {"notes": ["Through its 6 Br, Tl shares corners with 6 As. Through its 6 Br, As shares corners with 6 Tl. That count leaves out Cs.", "No moments survive from a start with parallel spins.", "The band gap is direct, at Γ."], "on_the_method": {"known_error": "On compounds with a large volume per atom in our tests, it missed measured formation enthalpies by 0.06 eV per atom and volumes by 1.7% on average. Its competing phases and elements may have used any of our builds. Put on one zero, their energies agreed within 0.13 meV per atom in nine of ten, but about one magnetic run in fifty ended in another state."}}, "run_times": {"relaxation_and_ground_state": ["The learned potential PET-MAD, first guess at the structure, which DFT may not use (10 atoms): 8 s on 4 vCPUs (AMD EPYC).", "Our DFT code, r²SCAN+rVV10 single point, 2 runs (10 atoms): 3 s (16 k-points) and 6 s (3×3×3 k-mesh, spin-polarised) on 4 vCPUs (AMD EPYC).", "Our DFT code, r²SCAN+rVV10 relaxation (10 atoms, 3×3×3 k-mesh, 5 steps): 11 s on 4 vCPUs (AMD EPYC).", "Our DFT code, r²SCAN+rVV10 relaxation (10 atoms, 5×5×5 k-mesh, 4 steps): 9 s on 16 vCPUs (Intel Xeon).", "Our DFT code, r²SCAN+rVV10 single point with band energies, 2 runs (10 atoms, 3×3×3 k-mesh): 4 s (bands at 2 k-points) and 9 s (bands at 22 k-points) on 4 vCPUs (AMD EPYC).", "Our DFT code, r²SCAN+rVV10+SOC single point with band energies, 2 runs (10 atoms, 16 k-points): 4 s (bands at 6 k-points) and 7 s (with a search for the band edges over many further k-points) on 16 vCPUs.", "Together these used 8.1 vCPU-minutes."]}}